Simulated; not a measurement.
{"formula": "TiVMoGa", "space_group": "F-43m", "property": "optical response and colour of a metal", "method": {"name": "r²SCAN", "program": "dft", "known_error": "In our tests on 21 metals, its reflectance near 633 nm missed the measured one by 4 percentage points in the median, but by 19 to 28 in copper, TiN and AuAl₂, and in an earlier test by 38 in VN."}, "notes": ["The spectrum is that of independent particles, without local fields or spin–orbit coupling. The free electrons' damping isn't calculated, but taken as 0.1 eV. The transitions between bands are smeared by 0.1 eV, and their lifetimes, which would smooth peaks and dips, are left out.", "A reflectance is a flat surface's at normal incidence, and the colour is that of its mirror reflection in daylight. They and ε are means over polarisations. The film is free-standing and has that mean ε, and the sunlight is AM1.5G. The sphere is far smaller than the wavelength, and a value for a range is a mean over photon energy. The dip is the lowest clear local minimum from 390 to 750 nm, and its place is only rough.", "These are the figures of the magnetic order that is given, and can change much with that order. The plasma energy and colour can be far off if the moments are false.", "The lowest plasmon is taken as the first energy at which ε₁ rises through zero with an ε₂ under 2, or under 5 if that zero is sharp. The strongest peak of energy loss can lie far higher. Over 8 eV ε₁ often grazes zero, so the plasmon can be many eV wide, and another zero could have counted. Its energy hasn't been tested against measurement.", "The remaining notes are on the crystal's structure and ground state.", "r²SCAN can give a metal moments that are too large, or that the real one lacks, and can choose the wrong order."], "values": {"unscreened_plasma_energy_of_free_electrons_eV": 2.79, "lowest_plasmon_eV": 19.67, "interband_onset_eV": null, "reflectance_percent": {"450 nm": 58, "550 nm": 53, "633 nm": 54, "650 nm": 55}, "permittivity_at_633_nm": {"ε1": 6.8, "ε2": 26}, "dip_in_reflectance": {"wavelength_nm": 540, "reflectance_percent": 53}, "interband_ε2": {"0.5 eV": 37, "0.75 eV": 50, "1 eV": 46, "1.25 eV": 33, "1.5 eV": 34, "2 eV": 26, "3 eV": 27, "5 eV": 12}, "colour_CIELAB": {"L*": 78, "a*": 2, "b*": -4, "C*": 4}, "sunlight_absorbed_by_an_opaque_piece_percent": 42, "daylight_through_a_10_nm_film_percent": 17, "absorption_of_a_small_sphere_in_water_um2_per_um3": {"400 to 700 nm": 8.6, "700 to 1350 nm": 3.3}, "mean_interband_ε2_from_800_to_2500_nm": 41}, "structure": {"cell": {"a": 6.194}, "sites": [["Ti", "4a", 0, 0, 0], ["V", "4b", 0.5, 0.5, 0.5], ["Mo", "4c", 0.25, 0.25, 0.25], ["Ga", "4d", 0.75, 0.75, 0.75]], "relaxed_in": "r²SCAN", "starting_structure": "a calculated one from the Alexandria database"}, "ground_state": {"method": "r²SCAN", "program": "dft", "energy_above_hull_meV_per_atom": 62, "magnetic_order": "ferrimagnetic"}, "notes_on_the_results": {"notes": ["The mean ε₁ first rises through zero at 0.31 eV, but with an ε₂ of 38 that is too damped to count as a plasmon. The lowest zero that is sharp, or has little loss, is the plasmon at 19.67 eV.", "Up to 8 eV, the mean ε₂ of the transitions between bands has local peaks of 52 at 0.8 eV and 29 at 2.7 eV. It is already over 1 at 0.3 eV, the lowest energy that is looked at, so no onset is given. A clear window, in which it stays under 1 just above the plasmon, is looked for only where the plasmon lies under 5 eV.", "The absorption of a small sphere of it in water has no strong, clear peak between 0.5 and 5 eV, but rises to 44 μm² per μm³ by 5 eV. The sphere's plasmon needs ε₁ near −3.5 and a small ε₂."]}, "run_times": {"this_property": ["r²SCAN single point with independent-particle optics (4 atoms, 15×15×15 k-mesh, 61 bands, k·p interpolation between the k-points, spin-polarised): 66 s on 4 vCPUs (AMD EPYC)."]}}